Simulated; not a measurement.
{"about": "The threshold displacement energy is the least kinetic energy that one atom of a crystal has to be given for a defect to be left behind. It decides which ions and electrons damage the crystal in plasma etching, ion implantation and electron microscopy, and it depends strongly on the direction of the kick. This record gathers one atom's thresholds in all the directions that were calculated, each of which has a record of its own. Simulators of implantation and radiation damage take the mean over directions. The damage may be among any of the crystal's elements, and not only the struck one.", "case": "C, bonded to 4 Si, in SiC (4H structure)", "method": "Born–Oppenheimer molecular dynamics in r²SCAN, in VASP (plane waves to 400 eV, the PAW files Si_GW, C_GW_new, the Γ point alone, no spin, and Gaussian smearing of 0.1 eV), in a cell of 192 atoms at the lattice constants of r²SCAN. One atom of the relaxed crystal is given the kick, and our own velocity Verlet integrator moves the atoms on VASP's forces. Friction on the half of the atoms that lie farthest from the kick stands in for the rest of the crystal. A trajectory ends once every atom is back on a site of its own element, though not necessarily its first one, or once the damage has stopped changing. What is left is then relaxed, and counts as damage if an atom is still out of place and the cell lies over 0.5 eV above the perfect one. The kick is raised in strides of 20%, or more while no atom gets far, and the first stride that leaves damage is halved. Where an atom first went over 1.8 bonds and came back, at under two thirds of the threshold, the kicks 9.5% on either side are tried too. Of this element's two sites, the struck one is that with an atom of the other element 3.15 Å away along c.", "limits": "The nuclei are classical and start at rest, with no thermal or zero-point motion, which would blur the threshold. The electrons stay in their lowest state without spin, so excited states and doping play no part. The cell as a whole is neutral, though a vacancy and an interstitial in it can take opposite charges. Damage counts as lasting if it's still there at the end, however small the barrier to its healing, so much of it may not survive at room temperature. A stronger kick doesn't always leave more damage, and a narrow window of damage can be missed between the kicks that were tried, or below them.", "tests_of_the_method": "The cell's size, the friction and the rules for ending a trajectory were tested without DFT, on 180 thresholds in eight classical models of Si, diamond, SiC, GaN, CdTe, quartz and MgO, against longer runs in cells of about 4,000 atoms with no friction, and with the damage relaxed in both. Of the thresholds for any damage, 60% were the same and 86% within 20%, but 8% differed by over a factor of 1.5, and those for a vacancy and an interstitial did about as well. In the same models a search in steps of 9.5% found a lower window of damage in a tenth of the cases, a median 30% lower. The PAW files' errors at short range are from two free atoms' energy in r²SCAN, in VASP at 400 eV, less that with all electrons, in PySCF. Of 24 relaxed vacancy–interstitial pairs that were drawn at random (in Al2O3, AlN, GaAs, Ge, MgO, Si3N4, SiC, SiGe, SiO2), and run for 0.5 ps at about 250 K, 24 lasted. ", "lab_check": "In tetrahedral semiconductors this method passed its check against measurements. It sets r²SCAN's least threshold for a vacancy and an interstitial, over 10 to 16 directions, against one study's least threshold for each atom, as measured by irradiation with electrons: Si in Si, 10.4 against 12.9 eV (−19%, Loferski and Rappaport, Phys. Rev. 111, 432 (1958)); Ge in Ge, 9.52 against 14.5 eV (−34%, Loferski and Rappaport, Phys. Rev. 111, 432 (1958)); C in diamond, 31.1 against 35 eV (−11%, Phys. Rev. B 14, 3690 (1976)); C in SiC (3C), 18 against 21 eV (−14%, Limoge, C. R. Physique 9, 370 (2008)); As in GaAs, 10.4 against 10 eV (+4%, Barry et al., IEEE Trans. Nucl. Sci. 37, 1726 (1990)); P in InP, 10.4 against 8 eV (+30%, Massarani and Bourgoin, Phys. Rev. B 34, 2470 (1986)); Ga in GaN, 23.7 against 19 eV (+25%, IEEE Trans. Nucl. Sci. (2002)). The median error is 19%, against a pass mark of 25%. Of the 13 pairs whose measured values differ by a factor of 1.5 or more, 11 are in the right order, against a mark of 80%, and the error in their log ratios is 32% of those ratios' size, against a mark of 50%. Our rule for an empty site was changed after InP's first results had been seen. That is 7 of the 14 atoms that were planned, and the rest were left out for their cost and their little use in chips. Indium in InP wasn't among them, as its two measurements disagree (3 to 4 eV, and 6.7), but our 10.4 eV is at least 55% over both, and with 6.7 the pairs' order would just miss its mark. Our damage may be among any element and has to last only a picosecond or less, whereas a measurement is put down to one element, and sees only defects that last far longer.", "crystal_in_r²SCAN": {"name": "SiC (4H structure)", "axes_in_which_directions_are_indexed_Å": {"a": [3.077, 0.0, 0.0], "b": [-1.539, 2.665, 0.0], "c": [0.0, 0.0, 10.075]}, "volume_per_atom_Å³": 10.33, "masses_Da": {"Si": 28.08, "C": 12.01}, "shortest_distance_between_the_supercell's_images_Å": 13.7, "the_struck_atom's_bonds_Å": {"Si": [1.88, 1.89, 1.89, 1.89]}, "the_struck_atom's_Bader_charge": -2.74, "mean_Bader_charges": {"Si": 2.74, "C": -2.74}}, "threshold_in_r²SCAN_for_any_lasting_damage": {"least_found": {"eV": 19.7, "direction": "about 3° off [1 1 −2 0], 36° from pointing at a bonded neighbour"}, "mean_over_random_directions": {"eV": 39.1, "standard_error_eV": 6.8, "standard_error_as_percent": 17, "directions": 6}}, "threshold_in_r²SCAN_for_a_vacancy_and_an_interstitial": {"least_found": {"eV": 19.7, "direction": "about 3° off [1 1 −2 0], 36° from pointing at a bonded neighbour"}, "mean_over_random_directions": {"eV": 42.7, "standard_error_eV": 8.8, "standard_error_as_percent": 21, "directions": 6}}, "by_direction_in_r²SCAN": [{"direction": "about 3° off [0 0 0 1], 68° from pointing at a bonded neighbour", "unit_vector": [-0.052, 0.005, 0.999], "for_any_lasting_damage_eV": 93.0, "for_a_vacancy_and_an_interstitial_eV": 93.0}, {"direction": "about 3° off [0 0 0 −1], 3° from pointing at a bonded neighbour", "unit_vector": [0.017, -0.049, -0.999], "for_any_lasting_damage_eV": 93.0, "for_a_vacancy_and_an_interstitial_eV": 93.0}, {"direction": "about 3° off [1 1 −2 0], 36° from pointing at a bonded neighbour", "unit_vector": [0.53, 0.847, 0.039], "for_any_lasting_damage_eV": 19.7, "for_a_vacancy_and_an_interstitial_eV": 19.7}, {"direction": "about 3° off [1 0 −1 0], 59° from pointing at a bonded neighbour", "unit_vector": [0.891, 0.454, -0.003], "for_any_lasting_damage_eV": 31.1, "for_a_vacancy_and_an_interstitial_eV": 31.1}, {"direction": "about 3° off the line of one of its bonds, towards that neighbour, 3° from pointing at a bonded neighbour", "unit_vector": [-0.786, -0.497, 0.368], "for_any_lasting_damage_eV": 41.0, "for_a_vacancy_and_an_interstitial_eV": 41.0, "note": "The site that is emptied is one of Si."}, {"direction": "about 3° off the line of one of its bonds, away from that neighbour, 68° from pointing at a bonded neighbour", "unit_vector": [0.786, 0.493, -0.372], "for_any_lasting_damage_eV": 21.6, "for_a_vacancy_and_an_interstitial_eV": 21.6}, {"direction": "random direction 1, along [−1 0.52 0.48 0.73], 45° from pointing at a bonded neighbour", "unit_vector": [-0.534, 0.014, 0.845], "for_any_lasting_damage_eV": 26.0, "for_a_vacancy_and_an_interstitial_eV": 26.0}, {"direction": "random direction 2, along [0.45 0.55 −1 0.12], 26° from pointing at a bonded neighbour", "unit_vector": [0.432, 0.867, 0.249], "for_any_lasting_damage_eV": 49.1, "for_a_vacancy_and_an_interstitial_eV": 49.1, "doubts": ["Some of these results are doubtful; see the notes after them."], "notes_on_the_results": {"doubts": ["At 51.4 eV no site would count as empty if an atom could fill one from 0.05 bonds farther, so the threshold for a vacancy may rest on our rule for an empty site.", "A repeat (r²SCAN on four k-points) gave 64.5 eV for any damage, and not 49.1."]}}, {"direction": "random direction 3, along [−0.03 −0.97 1 0.8], 57° from pointing at a bonded neighbour", "unit_vector": [-0.016, -0.546, 0.837], "for_any_lasting_damage_eV": 21.6, "for_a_vacancy_and_an_interstitial_eV": 21.6}, {"direction": "random direction 4, along [0.59 −1 0.41 −0.04], 34° from pointing at a bonded neighbour", "unit_vector": [0.585, -0.807, -0.084], "for_any_lasting_damage_eV": 28.4, "for_a_vacancy_and_an_interstitial_eV": 28.4}, {"direction": "random direction 5, along [0.01 0.04 −0.05 1], 69° from pointing at a bonded neighbour", "unit_vector": [0.003, 0.025, 1.0], "for_any_lasting_damage_eV": 64.5, "for_a_vacancy_and_an_interstitial_eV": 77.5}, {"direction": "random direction 6, along [0.74 −1 0.26 0], 24° from pointing at a bonded neighbour", "unit_vector": [0.712, -0.702, -0.002], "for_any_lasting_damage_eV": 44.8, "for_a_vacancy_and_an_interstitial_eV": 53.8, "note": "This direction's search began at 39.1 eV, as an earlier one had found no lasting damage under that. The kick of 56.3 eV was added to it, since a repeat had left a vacancy there. In this direction the damage was watched three times as long as in others, since that of one kick had healed, or seemed to change, after the usual time.", "doubts": ["Some of these results are doubtful; see the notes after them."], "notes_on_the_results": {"doubts": ["At 46.9 eV a site of C is filled only by an atom of Si that is 0.59 bonds from it, and could also be called empty, so the threshold for a vacancy may rest on our rule for an empty site.", "The damage at 46.9 eV lies in a narrow window, since the next stronger kick that was tried, 51.4 eV, left none."]}}], "structures": {"about": "Lengths are in Å, positions are Cartesian, and atoms are counted from 0.", "primitive_cell": {"symbols": ["Si", "Si", "Si", "Si", "C", "C", "C", "C"], "cell": [[3.0771, 0.0, 0.0], [-1.5386, 2.6649, 0.0], [0.0, 0.0, 10.075]], "positions": [[1.5386, 2.6649, 10.0748], [0.0, 0.0, 5.0373], [0.0, 1.7766, 2.519], [1.5386, 0.8883, 7.5565], [0.0, 0.0, 1.8881], [0.0, 0.0, 6.9256], [0.0, 1.7766, 4.4136], [1.5386, 0.8883, 9.4511]]}, "struck_atom_of_the_primitive_cell": 4, "supercell_in_primitive_vectors": [[-3, 0, 1], [3, 0, 1], [5, 4, 0]], "struck_atom_of_the_supercell": {"number": 4, "starts_at": [-6.155, 0.0, 11.963]}}, "run_times": ["a leg of a r²SCAN trajectory in VASP, 239 runs (192 atoms): 301 to 3,995 s each on 32 vCPUs (AMD EPYC, Intel Xeon).", "r²SCAN relaxation after a trajectory, in VASP, 23 runs (192 atoms): 365 to 1,700 s each on 32 vCPUs (AMD EPYC, Intel Xeon)."]}